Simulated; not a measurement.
{"formula": "Sr2Ga3Si", "space_group": "Fmmm", "property": "barrier to an atom's migration", "of": {"atom": "Sr", "mechanism": "vacancy", "path": "the easiest"}, "method": {"name": "r²SCAN in a supercell, on paths from nudged elastic bands in the learned potential PET-MAD", "program": "The DFT code, with UPET 0.3.1 and ASE 3.30 for the paths", "known_error": ""}, "notes": ["The barrier is the least energy, above the lowest form of one isolated vacancy, at which the hops that were found join into an endless path. The energy to make the vacancy, its binding to other defects, and zero-point motion are left out.", "The supercell has 96 atoms and repeats every 12.8 Å, with the crystal's lattice held. The vacancy is neutral, since the crystal is a metal.", "The potential's own figures and the size corrections come from structures that the learned potential PET-MAD relaxed and DFT didn't. The potential was trained on r²SCAN.", "Each energy has its own size correction, for the strain between the defect and its periodic copies, which the potential finds in a cell of 288 atoms.", "An element's sites are numbered in the order in which the structure lists them.", "The search follows a limited number of forms and hops, and can miss a lower path.", "Fixed settings of the search for hops, unless a run says otherwise: BFGS relaxes the defect's forms to 0.015 eV/Å or for 150 steps, whichever comes first. Each hop is first relaxed halfway along, in up to 5 of the roomiest ways past the atoms in between. Only hops that may bear on a barrier, and a few more, get a band, by one of those ways. Another way gets one only if its middle lies below that band's top, so a lower way can be missed. A band starts with 5 to 9 images between its ends, and has springs of 1 eV/Å² and the improved tangent. FIRE moves it to 0.3 eV/Å or for 25 steps, and then, with its top image climbing and looser limits for the others, to 0.04 eV/Å or for 80 steps. A band that passes a resting place is split there. A top image that hasn't settled is then moved on its own, by BFGS. A hop is given up if its ends relax to other places, if over 0.12 eV/Å is left on its top image, or if an atom jumps over 2.2 Å between images. In a larger cell BFGS relaxes each form and saddle to 0.01 eV/Å or for 110 steps, with a saddle kept from moving along its unstable mode, or along its band if none is found. It counts as lost there if its fastest atom's distance to one of its 4 nearest neighbours changes by over 0.3 Å. Any band still running 120 minutes into the search is stopped, and so is any relaxation at 180 minutes.", "Fixed settings of the denser bands in PET-MAD: up to 12 hops that still have no saddle, and may decide the easiest path or the barrier that was asked for, get such bands from two starts, and keep the lower. Those have 7 to 35 images between their ends, whatever number the run has set, and springs of 5 eV/Å². FIRE moves them whole for up to 250 steps, and only then do their top images climb, by BFGS. They are given up 220 minutes into the search, and in this potential the search's other two limits on time are 180 minutes longer than usual.", "Fixed settings of DFT's correction of a hop: it takes up to 10 quasi-Newton steps, which start from the potential's force constants and move no atom over 0.2 Å. They end once the next is predicted to change the energy by under 0.02 eV, or 0.06 after the last that is allowed, and that change is added. A saddle whose first forces reach 0.15 eV/Å (rms) is also tested by a step off it, if any step is left."], "values": {"barrier_eV": 1.44, "path_crosses_the_crystal": "along a", "hops_calculated_in_DFT": [{"between": "Sr1 and Sr1", "length_Å": 4.25, "direction": "along a", "saddle_above_the_lowest_form_eV": 1.44}, {"between": "Sr2 and Sr1", "length_Å": 4.25, "direction": "along ⟨101⟩", "saddle_above_the_lowest_form_eV": 1.56}, {"between": "Sr2 and Sr2", "length_Å": 4.25, "direction": "along a", "saddle_above_the_lowest_form_eV": 1.64}], "energy_above_the_lowest_form_eV": {"Sr2": 0.0, "Sr1": 0.01}, "neighbours_of_the_moving_atom": {"at_the_limiting_saddle": "2 Ga at 3.05 Å and 2 Si at 3.06 Å", "nearest_other_atom_there": "Sr at 3.76 Å", "nearest_Ga_there_had_they_not_moved": "2.67 Å", "nearest_Ga_when_it_is_on_its_lattice_site": "8 at 3.41 Å"}, "size_correction_in_the_barrier_eV": 0.0, "by_the_learned_potential_alone": {"barrier_eV": 1.47, "energies_along_the_limiting_hop_without_size_correction_eV": [0.06, 0.34, 0.87, 1.29, 1.48, 1.32, 0.9, 0.36, 0.06], "limiting_hop_bows_by_Å": 0.0}}, "structure": {"cell": {"a": 8.498, "b": 9.508, "c": 14.72}, "sites": [["Sr", "8f", 0.25, 0.25, 0.25], ["Sr", "8h", 0, 0.2465, 0], ["Ga", "8i", 0, 0, 0.3326], ["Ga", "16n", 0.249, 0, 0.0839], ["Si", "8i", 0, 0, 0.1671]], "relaxed_in": "r²SCAN", "starting_structure": "a calculated one from the Open Quantum Materials Database"}, "ground_state": {"method": "r²SCAN", "program": "dft", "energy_above_hull_meV_per_atom": 0, "magnetic_order": "none"}, "notes_on_the_results": {"notes": ["As the potential relaxes it, without DFT, the vacancy is lowest at Sr2. It is 0.05 eV higher at Sr1.", "For the lowest vacancy and the other form, DFT's energy is that of a structure which the potential relaxed and DFT didn't, since DFT's forces on it were already small. Only hops between Sr's own sites were tried, though in an alloy a path through another element's may be lower.", "On the potential's vacancy and saddle, r²SCAN found forces of 0.04 eV/Å (rms). Relaxing the saddle in r²SCAN moved atoms by up to 0.04 Å. That took 1 step for the saddle.", "Of 6 candidate hops, the potential has a finished band for each. With no correction for the cell's size, it has the limiting hop's top at 1.48 eV. The lowest hops that this calculation left to the potential are one from Sr2 to Sr2, of 4.82 Å along b, with its top at 3.93 eV; one from Sr2 to Sr2, of 4.69 Å along b, at 4.28 eV; one from Sr1 to Sr1, of 4.75 Å along b, at 4.44 eV.", "By the potential alone, on structures that it relaxed and with its size corrections, joining hops into one network in the ac plane takes 0.10 eV more than its own easiest path.", "Joining hops into one network in all three directions takes 4.05 eV, by a calculation that rests partly on structures which only the potential relaxed.", "In the supercell the potential has 1.48 eV for the saddle that limits its own easiest path, and on the same structures, with no atom moved, a second potential, PET-OMat, has 1.52 eV."]}, "run_times": {"this_property": ["The learned potential PET-MAD, relaxations and nudged elastic bands for a vacancy's hops, then single points of the smaller cell in PET-OMat (95 atoms, at least 6 paths, minima and saddles relaxed again with 287 atoms): 5.6 min on 16 vCPUs (AMD EPYC).", "The learned potential PET-MAD, finite-difference Hessian to precondition DFT's steps, 5 runs (95 atoms): 58 s to 1.7 min each on 4 vCPUs (AMD EPYC), summing to 6.9 min.", "r²SCAN single point, 8 runs (95 atoms, 32 k-points): 2.8 to 6.7 min each on 16 vCPUs (Intel Xeon), summing to 35 min.", "Together these used 11 vCPU-hours."]}}